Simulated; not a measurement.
{"step": "HCHO* → CH2* + O*", "face": "Rh(100)", "about": "Part of a network of reactions for the thermal atomic layer deposition of Rh on itself. The slab was cut from the crystal at rev-vdW-DF2's lattice (a = 3.811 Å), and is 7.6 Å thick, with its lowest 60% of atoms held. In rev-vdW-DF2 its surface energy is 14% above that of the lowest face that was tried, (111). In rev-vdW-DF2's tests of this slab with Cl, CO and an adatom, a finer k-mesh than the energies' moved an energy of adsorption by up to 0.01 eV (0.6%), a wider cell (where the site was the same) by 0.007 eV (0.4%), and more held layers by 0.02 eV (1.1%), where the percentages are of those energies' mean size.", "method": "Plane-wave PAW DFT in our DFT code. rev-vdW-DF2 made the structures and vibrations, from starts that learned potentials proposed, and r²SCAN+rVV10, optB88-vdW and RPBE are single points on those structures. optB88-vdW is close kin to rev-vdW-DF2, so their agreement shows little, and RPBE has no dispersion, so it binds large fragments too weakly. A star marks what is adsorbed. Each fragment is alone in its cell on a clean face, where a film that grows is crowded and rough. Energies are electronic, with no zero-point energy unless they say so. The slab is Rh80, with its lowest 48 atoms held, in a cell of 1.16 nm² by 22.5 Å, with a dipole correction. Its k-mesh is 2×2 shifted for structures and 3×3 for energies, which are extrapolated from a Gaussian smearing of 0.2 eV. Each energy had a search for lower electronic states. rev-vdW-DF2's also tested for a magnet, and the other methods have spin only where it found one. Wavenumbers are with the slab held still, so by the reduced mass the stretch of a bond to one of its atoms is too low, by up to about half where that atom is much the lighter. Reactants and products are each at their lowest found, and apart, from runs that aren't among those timed here. Free molecules and solids were relaxed in rev-vdW-DF2 too, in cells and meshes of their own, and each method has one cutoff for them and the slab. Atoms count as bonded within 1.22 times the sum of their covalent radii plus 0.1 Å, and hollows of different stacking aren't told apart.", "search": "The learned potential PET-MAD began 18 scans and 40 guesses with the bonds half made, and refined the lowest, which it also tried at 24 other places. Another learned potential climbed from 32 copies of the lowest tops. DFT tried 3 of the lowest paths, and a lower one may exist. Moves between sites and conformers are taken to be faster than the step. One calculator jumped between all these structures, which is the likely cause of any warning on its trajectory's energy.", "known_errors": ["Against 15 barriers of small molecules on Ru, Rh, Ir and NiAl, derived from measurements (three are those of functionals that match molecular beams, one of them RPBE), the mean absolute error was 0.41 eV (46% of the mean size) in rev-vdW-DF2, 0.50 (55%) in r²SCAN+rVV10, 0.35 (39%) in optB88-vdW and 0.16 (18%) in RPBE. On average rev-vdW-DF2 put the 7 from the gas 0.56 eV (77%) too low, the 5 splittings on the surface 0.29 eV (31%) too low and the 3 recombinations 0.28 eV (22%) too high. In rev-vdW-DF2, 29 differences between them of over 0.2 eV (0.87 on average) were 58% off, and 86% had the right sign. So rev-vdW-DF2 missed our pass mark (0.2 eV and 25%, with differences under 50% off and 85% right in sign). RPBE met it. Trends between faces are barely tested. No measured case had a halogen, a precursor or a large ligand, or was on Mo or a silicide.", "A random 162 steps were searched again on PET-MAD alone, about three times as hard and from another seed. In rev-vdW-DF2 its top was over 0.1 eV lower (about 14% of a typical barrier) in 24, and that much higher in 11. Only 10 of the lower ones were converged saddles that lead to the products, and those were at most 0.5 eV lower.", "As a test of the program alone, VASP made r²SCAN+rVV10 single points on the same structures for 1099 steps of smaller fragments without spin. Its barriers differed from our DFT code's by a mean 0.004 eV (0.6% of their mean size), and by at most 0.03."], "outcome": "The top is a saddle that was converged on DFT's forces, with a negative curvature along its mode. DFT relaxations from its two sides gave the structures before and after it. Those could stop at 0.05 eV/Å, so either may be a shelf and no true minimum.", "top_above_the_reactants_eV": {"rev-vdW-DF2": 1.05, "r²SCAN+rVV10": 1.11, "optB88-vdW": 1.03, "RPBE": 1.05, "range": "0.08 eV, 8% of their mean size (0.08 eV without RPBE)"}, "top_above_the_free_molecule_eV": {"rev-vdW-DF2": -0.47, "r²SCAN+rVV10": -0.74, "optB88-vdW": -0.4, "RPBE": 0.42, "range": "1.16 eV, 229% of their mean size (0.34 eV without RPBE)", "signs": "differ, but only by RPBE's"}, "reaction_energy_eV": {"rev-vdW-DF2": -0.02, "r²SCAN+rVV10": -0.13, "optB88-vdW": 0.05, "RPBE": 0.06, "range": "0.19 eV, of values near zero (0.18 eV without RPBE)", "signs": "differ"}, "rates": {"about": "By transition-state theory, at kT/h over the highest in free energy of the top and the two sides, with no tunnelling, diffusion or count of equivalent paths. Where two fragments meet, a constant is per site, and is to be multiplied by both coverages. The adsorbate's atoms vibrate harmonically on a rigid slab, with imaginary modes and those under 50 cm⁻¹ raised to that, which understates the entropy of what is loosely bound.", "°C": [200, 300, 400], "forward": {"rev-vdW-DF2_zero_point_change_to_the_top_eV": -0.09, "rev-vdW-DF2_prefactor_over_the_top_at_300_°C_per_s": "1.2e+13", "log10_rate_constant_per_s": {"rev-vdW-DF2": [2.8, 4.7, 6.0], "r²SCAN+rVV10": [2.1, 4.1, 5.5], "optB88-vdW": [3.0, 4.8, 6.1], "RPBE": [2.8, 4.6, 6.0], "range": [0.9, 0.7, 0.6], "range_without_RPBE": [0.9, 0.7, 0.6]}}, "backward": {"rev-vdW-DF2_zero_point_change_to_the_top_eV": 0.03, "rev-vdW-DF2_prefactor_over_the_top_at_300_°C_per_s": "3.3e+12", "log10_rate_constant_per_s": {"rev-vdW-DF2": [0.8, 2.8, 4.3], "r²SCAN+rVV10": [-1.0, 1.3, 3.0], "optB88-vdW": [1.6, 3.6, 4.9], "RPBE": [1.6, 3.5, 4.9], "range": [2.6, 2.3, 1.9], "range_without_RPBE": [2.6, 2.3, 1.9]}}, "from_the_gas": {"about": "Of an ideal gas that is trapped at every collision, and then either leaves or takes this step, on 15 sites a nm².", "collisions_per_site_and_s_at_10_Pa": [15000.0, 13000.0, 12000.0], "log10_chance_per_collision": {"rev-vdW-DF2": [0.0, -0.1, -0.4], "r²SCAN+rVV10": [0.0, 0.0, 0.0], "optB88-vdW": [-0.1, -0.4, -0.7], "RPBE": [-8.1, -7.3, -6.8], "range": [8.1, 7.3, 6.8], "range_without_RPBE": [0.1, 0.4, 0.7]}}}, "in_rev-vdW-DF2": {"apart": {"HCHO*": "C to 2 Rh; H to 1 Rh; O to 2 Rh", "CH2*": "C to 4 Rh; H to 2 Rh", "O*": "O to 4 Rh"}, "along_the_path": {"before": {"eV_against_the_top_on_the_structures_mesh": -1.0, "parting_C1–O4_Å": 1.39, "bonded": "C to 2 Rh; H to 1 Rh; O to 2 Rh"}, "top": {"eV_against_the_top_on_the_structures_mesh": 0.0, "parting_C1–O4_Å": 2.12, "bonded": "C to 2 Rh; H to 1 Rh; O to 2 Rh"}, "after": {"eV_against_the_top_on_the_structures_mesh": -0.82, "parting_C1–O4_Å": 3.11, "bonded": "C to 2 Rh; O to 2 Rh"}}, "at_the_top": {"bonds_to_the_slab_Å": {"C1–Rh(s)": [1.93, 2.09], "H2–Rh(s)": [1.77], "O4–Rh(s)": [1.93, 1.94]}, "own_bonds_Å": {"C1–H2": 1.21, "C1–H3": 1.1}, "bader_charge_e": -0.77, "bader_charges_e": {"C1": -0.22, "H2": 0.05, "H3": 0.12, "O4": -0.72}, "work_function_eV": {"clean": 5.37, "with_it": 5.2}, "d_band_centre_of_the_bonded_atoms_when_clean_eV": -1.69, "largest_move_of_a_slab_atom_Å": 0.15, "wavenumbers_cm-1": "354i 200 279 320 420 462 543 646 744 1512 1975 2993", "structure_Å": "C1 0.00 0.00 1.52; H2 -0.21 -1.15 1.85; H3 0.17 0.44 2.52; O4 2.12 -0.11 1.41; Rh(s) -0.40 -1.51 0.13; Rh(s) -0.38 1.24 0.10; Rh(s) 2.35 -1.51 0.10; Rh(s) 2.34 1.31 0.11"}}, "notes": ["No barrier was sought between the gas and its adsorbed state."], "run_times": ["a search for a fragment's poses with the learned potential PET-MAD (84 atoms): 175 s on 16 vCPUs (AMD EPYC).", "a search for a step's saddles with the learned potential PET-MAD (84 atoms): 1,485 s on 16 vCPUs (Intel Xeon).", "rev-vdW-DF2 search for a saddle and its ends in our DFT code, with the learned potential PET-MAD choosing the steps (84 atoms): 2,084 s on 16 vCPUs (Intel Xeon).", "rev-vdW-DF2 relaxation of a slab in our DFT code (80 atoms): 67 s on 16 vCPUs (Intel Xeon).", "rev-vdW-DF2 single point on a slab in our DFT code, with a search for lower electronic states, 3 runs (80 to 84 atoms): 26 to 531 s each on 16 vCPUs (AMD EPYC).", "r²SCAN+rVV10 single point on a slab in our DFT code, with a search for lower electronic states, 2 runs (80 to 84 atoms): 268 to 309 s each on 16 vCPUs (Intel Xeon).", "optB88-vdW single point on a slab in our DFT code, with a search for lower electronic states, 2 runs (80 to 84 atoms): 98 to 126 s each on 16 vCPUs (Intel Xeon).", "RPBE single point on a slab in our DFT code, with a search for lower electronic states, 2 runs (80 to 84 atoms): 41 to 112 s each on 16 vCPUs (Intel Xeon).", "searches for saddles and their ends with a learned potential, and not DFT (84 atoms): 21 s on one shared H100.", "rev-vdW-DF2 force constants of an adsorbate by finite differences in our DFT code (84 atoms): 1,125 s on 16 vCPUs (Intel Xeon)."]}